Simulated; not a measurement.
{"formula": "Pu2Te4O11Cl2", "space_group": "P-1", "property": "Bader charges", "method": {"name": "r²SCAN+U (U = 1 eV on Pu), with Bader's analysis of the density", "program": "our DFT code", "known_error": "In our tests on over 100 crystals, our DFT code's and VASP's mean charges of an element differed by 0.01 e in the median, and by about 0.3 e at most, in perchlorates, where our DFT code's match a calculation with all the electrons."}, "notes": ["Sites are numbered by element in the order of the structure's list, and are given only where an element's atoms differ by 0.05 e or more.", "A Bader charge is not an oxidation state: in a salt it's usually smaller, and in an alloy it also counts how the atoms share the space.", "Our own script averages the atoms' charges, and gives any maximum of the density on a bond between two like atoms of a non-metal or metalloid to those atoms.", "The values leave out spin–orbit coupling.", "The remaining notes are on the crystal's structure and ground state.", "r²SCAN+U can choose the wrong magnetic order, or give one to a crystal that really has none."], "caution": "The crystal's structure or ground state is in some doubt; see the notes after the results.", "values": {"mean_charges_e": {"Pu": 2.64, "Te": 2.4, "Cl": -0.7, "O": -1.22}, "charges_of_unlike_sites_e": {"Te1": 2.45, "Te2": 2.37, "Te3": 2.4, "Te4": 2.38}, "mean_basin_volumes_Å3": {"Pu": 16.0, "Te": 20.1, "Cl": 32.6, "O": 16.1}}, "structure": {"cell": {"a": 8.105, "b": 9.655, "c": 10.562, "alpha": 110.36, "beta": 108.3, "gamma": 97.16}, "sites": [["Pu", "2i", 0.122, 0.3769, 0.3807], ["Pu", "2i", 0.3781, 0.1145, 0.1189], ["Te", "2i", -0.0021, 0.2688, 0.9956], ["Te", "2i", 0.2027, 0.0361, 0.74], ["Te", "2i", 0.2552, 0.5056, 0.7901], ["Te", "2i", 0.4729, 0.7498, 0.444], ["Cl", "2i", 0.0953, 0.863, 0.371], ["Cl", "2i", 0.3542, 0.5926, 0.1041], ["O", "2i", 0.0574, 0.8438, 0.6771], ["O", "2i", 0.0759, 0.6095, 0.8364], ["O", "2i", 0.1092, 0.4975, 0.6049], ["O", "2i", 0.1664, 0.2555, 0.1643], ["O", "2i", 0.1808, 0.9039, 0.0615], ["O", "2i", 0.1584, 0.1344, 0.913], ["O", "2i", 0.3135, 0.5736, 0.4124], ["O", "2i", 0.3303, 0.333, 0.5587], ["O", "2i", 0.4026, 0.0106, 0.8814], ["O", "2i", 0.4316, 0.6754, 0.8367], ["O", "2i", 0.4569, 0.163, 0.3513]], "relaxed_in": "r²SCAN+U (U = 1 eV on Pu)", "starting_structure": "a measured one from the Crystallography Open Database"}, "ground_state": {"method": "r²SCAN+U", "program": "our DFT code", "energy_above_hull_meV_per_atom": 0, "magnetic_order": "ferrimagnetic", "kind_of_order_is_decided_in_this_method": false}, "notes_on_the_results": {"notes": ["The remaining notes are on the crystal's structure and ground state.", "The ground state's moments on plutonium are the spins alone, without the orbital moments that spin–orbit coupling brings. The real moments on plutonium, and their order, may be quite different, or they may vanish.", "The magnetic order is undecided, since the lowest states are too close to rank with confidence. Its opposed Pu moments are equal, as in an antiferromagnet, and it counts as ferrimagnetic only because no symmetry relates their sites.", "The gap depends on the order: in r²SCAN+U and on the same k-points, another state, with a net moment of 8.0 μB per formula unit, has a gap that is 0.16 eV narrower."]}, "run_times": {"this_property": ["Our DFT code, r²SCAN+U single point with Bader charges (38 atoms, 96 k-points, spin-polarised): 8.7 min on 16 vCPUs (Intel Xeon)."]}}